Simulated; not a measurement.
{"formula": "W2N3", "space_group": "P6_3/mmc", "property": "electric field gradients and quadrupole couplings", "method": {"name": "r²SCAN+rVV10", "program": "dft", "known_error": "In our tests on 74 crystals, 83 quadrupole couplings of various elements lay typically 10% from the measured ones, and within 25% four times in five, though small ones can be far off."}, "notes": ["The gradients are for atoms at rest. Vzz is the tensor's principal value of largest size. A coupling is the size of eQVzz/h, for the isotope's tabulated quadrupole moment Q (Stone, IAEA, INDC(NDS)-0833, 2021). A site's number counts its element's sites in the structure's order.", "Spin–orbit coupling is left out, which can move the gradients at and beside W. In our tests it moved some heavy elements' by next to nothing, and Bi's in Bi₂Se₃ by over half.", "We haven't compared a gradient at W with measurement, so the known error doesn't cover it.", "The remaining notes are on the crystal's structure and ground state.", "A real form can lie above another if it is made at high pressure or temperature. DFT can also misrank two forms, as r²SCAN puts rutile above anatase, and hcp Co above bcc."], "caution": "Some of these results are doubtful; see the notes after them.", "values": {"sites": {"W": {"Vzz_1e21_V_per_m2": 6.98, "asymmetry": 0.0}, "N1": {"Vzz_1e21_V_per_m2": -0.06, "asymmetry": 0.0, "Vzz_axis": "along c", "isotope": "14N", "quadrupole_coupling_size_MHz": 0.028, "highest_NQR_line_MHz": 0.021}, "N2": {"Vzz_1e21_V_per_m2": -0.45, "asymmetry": 0.0, "Vzz_axis": "along c", "isotope": "14N", "quadrupole_coupling_size_MHz": 0.223, "highest_NQR_line_MHz": 0.168}}}, "structure": {"cell": {"a": 2.889, "c": 15.402}, "sites": [["W", "4f", "1/3", "2/3", 0.6553], ["N", "2c", "1/3", "2/3", 0.25], ["N", "4f", "1/3", "2/3", 0.0833]], "relaxed_in": "r²SCAN+rVV10", "starting_structure": "a calculated one from the Materials Project"}, "ground_state": {"method": "r²SCAN+rVV10", "program": "dft", "energy_above_hull_meV_per_atom": 380, "magnetic_order": "none"}, "notes_on_the_results": {"notes": ["At N1, a coarser mesh of k-points changes the gradient by 15%.", "By Löwdin's projections, N1's p orbital along the axis of Vzz holds 1.41 electrons, and the two across it 1.42 each on average; N2's p orbital along the axis of Vzz holds 1.31 electrons, and the two across it 1.29 each on average. These counts move charge from anions to cations, so they compare only between sites with like neighbours, and to about 0.03 electron. So small an imbalance says little about the gradient.", "At W, a coarser mesh of k-points may change the gradient by up to a quarter, or by 0.04 × 10²¹ V/m² where it is small.", "The remaining notes are on the crystal's structure and ground state.", "The crystal lies 380 meV per atom above another structure of this formula, one from the Materials Project in space group Cm."]}, "run_times": {"this_property": ["r²SCAN+rVV10 single point with electric field gradients, 2 runs (10 atoms): 7 s (2,420 k-points) and 11 s (4,704 k-points) on 16 vCPUs (AMD EPYC).", "r²SCAN+rVV10 single point (10 atoms, 1,156 k-points): 21 s on 4 vCPUs (AMD EPYC).", "Together these used 6.2 vCPU-minutes."]}}